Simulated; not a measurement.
{"formula": "AlSeCl", "space_group": "C2/m", "property": "band gap", "method": {"name": "HSE06, without phonons or spin–orbit coupling, but for the values that name the coupling", "program": "dft", "known_error": "In our tests on crystals other than halides to which it gave 4 to 6 eV, HSE06 missed 14 measured band gaps by 0.4 eV on average, nearly always too narrow, and 28 edges of absorption by as much, either way."}, "notes": ["HSE06's band edges were sought on its k-mesh, at points where the ground state's bands lie at or near their edges, and where its own levels pointed to a narrower gap. So a place that symmetry doesn't fix is usually taken from those bands, and is only rough.", "Coordinates of k are in the reciprocal axes of the conventional cell."], "values": {"band_gap_eV": 4.22, "gap_type": "indirect", "valence_top_at": "near k = (0, 0.12, 0)", "conduction_bottom_at": "zone-boundary point k = (1, 0, 0)", "least_direct_gap_eV": 4.29, "least_direct_gap_at": "Γ", "band_gap_with_spin_orbit_eV": 4.2}, "structure": {"cell": {"a": 14.08, "b": 3.783, "c": 6.609, "beta": 117.6}, "sites": [["Al", "4i", 0.1755, 0, 0.0526], ["Se", "4i", 0.3707, 0, 0.2044], ["Cl", "4i", 0.119, 0, 0.2963]], "relaxed_in": "r²SCAN+rVV10", "starting_structure": "a calculated one from the Open Quantum Materials Database"}, "ground_state": {"method": "r²SCAN+rVV10", "program": "dft", "energy_above_hull_meV_per_atom": 7, "band_gap_eV": 3.77, "magnetic_order": "none"}, "notes_on_the_results": {"notes": ["The gap with spin–orbit coupling is HSE06's, less the 0.02 eV that the coupling takes from the gap in r²SCAN on this structure."]}, "run_times": {"this_property": ["HSE06 single point with band energies (6 atoms, 36 k-points, bands at 4 k-points): 7 s on 16 vCPUs (AMD EPYC).", "r²SCAN single point, 2 runs (6 atoms): 5 s (60 k-points) and 15 s (240 k-points) on 4 vCPUs.", "r²SCAN single point with band energies, 3 runs (6 atoms, 60 k-points): from 6 s (bands at 32 k-points) to 9 s (bands at 112 k-points) on 4 vCPUs, summing to 21 s.", "r²SCAN+SOC single point with band energies (6 atoms, 60 k-points, with a search for the band edges over many further k-points): 11 s on 16 vCPUs (Intel Xeon).", "Together these used 7.5 vCPU-minutes.", "Of these, the runs added for a study of the band edges with spin–orbit coupling (methods run: r²SCAN, r²SCAN+SOC) used 5.7 vCPU-minutes.", "A calculation may also rest on runs that weren't added for it."]}}